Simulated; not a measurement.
{"formula": "HfPdGa", "space_group": "P-62m", "property": "relaxed structure and formation energy", "method": {"name": "r²SCAN", "program": "dft", "known_error": "On alloys and other crystals with few anions or none in our tests, it missed measured formation enthalpies by 0.05 eV per atom and volumes by 1.5% on average. Its competing phases and elements may have used any of our builds. Put on one zero, their energies agreed within 0.13 meV per atom in nine of ten, but about one magnetic run in fifty ended in another state."}, "notes": ["A learned potential took the relaxation's first steps, and DFT finished it. No distortion of lower symmetry was looked for, except any that an order of spins or orbitals brings, so the crystal may be unstable against one.", "The values with spin–orbit coupling rest on a further run, with no atom moved. All the others leave it out.", "The hull is built from a list of measured and predicted phases of these elements, in the same method. Most of those were relaxed by a learned potential and then loosely by DFT, which in a few left the potential's cell as it was.", "In our tests the cohesive energies of 22 transition metals missed by 0.4 eV per atom on average, and a compound carries its elements' errors in proportion.", "The states at the Fermi level are averaged over about 0.1 eV.", "A label such as Pd1 counts that element's sites, in the structure's order.", "The formation energy is relative to hcp Hf, fcc Pd (ferromagnetic in r²SCAN, unlike the real metal; the moments lower that metal by about 10 meV per Pd atom) and α-Ga."], "caution": "Some of these results are doubtful; see the notes after them.", "values": {"formation_energy_eV_per_atom": -0.741, "energy_above_hull_meV_per_atom": 13, "cohesive_energy_eV_per_atom": 5.18, "band_gap_eV": 0.0, "states_at_fermi_level_per_eV_per_atom": 0.25, "unenhanced_sommerfeld_coefficient_mJ_per_K2_per_mol_of_atoms": 0.6, "density_g_per_cm3": 11.5, "volume_Å3_per_atom": 17.07, "magnetic_order": "none", "formation_energy_with_spin_orbit_eV_per_atom": -0.741, "band_gap_with_spin_orbit_eV": 0.0, "states_at_fermi_level_with_spin_orbit_per_eV_per_atom": 0.25, "dimensions_of_bonding": 3, "is_polar": false, "nearest_neighbours_Å": {"Pd–Ga": 2.58, "Hf–Pd": 2.8}, "neighbours": {"Hf": "5 Pd (4 at 2.80 and 1 at 2.83 Å), 6 Ga (2 at 2.96 and 4 at 3.04 Å) and 2 Hf at 3.46 Å", "Pd1": "6 Ga at 2.58 Å and 3 Hf at 2.83 Å", "Pd2": "3 Ga at 2.65 Å and 6 Hf at 2.80 Å", "Ga": "4 Pd (2 at 2.58 and 2 at 2.65 Å) and 6 Hf (2 at 2.96 and 4 at 3.04 Å)"}, "shortest_distances_of_other_pairs_Å": {"Ga–Ga": 3.32, "Pd–Pd": 3.46}, "lowest_mixture_of_other_formulas": [{"formula": "Hf2PdGa2", "space_group": "P4/mbm", "share_of_atoms": 0.714, "formation_energy_eV_per_atom": -0.692, "structure_is_from": "Alexandria"}, {"formula": "HfPd3", "space_group": "P6_3/mmc", "share_of_atoms": 0.191, "formation_energy_eV_per_atom": -0.881, "structure_is_from": "the Materials Project"}, {"formula": "PdGa", "space_group": "P2_13", "share_of_atoms": 0.095, "formation_energy_eV_per_atom": -0.656, "structure_is_from": "the Materials Project"}], "energy_above_that_mixture_meV_per_atom": -17}, "measured": ["Measured at 295 K, in space group P-62c: a = 7.157 Å and c = 6.894 Å (Demchyna et al., Zeitschrift für Kristallographie - New Crystal Structures 221, 427, 2006; COD 8102958). The relaxed volume is 0.5% larger. The relaxed crystal is more symmetric than the measured one: its cell's shape differs by strains of up to 0.3%, and its atoms are displaced by up to 0.21 Å. The measured crystal has twice as many atoms in its primitive cell.", "Measured on HfGaPd (P-62c): volume 16.99 Å³/atom (293 K, diffraction)."], "structure": {"cell": {"a": 7.158, "c": 3.462}, "sites": [["Hf", "3f", 0.3958, 0, 0], ["Pd", "1a", 0, 0, 0], ["Pd", "2d", "1/3", "2/3", 0.5], ["Ga", "3g", 0.732, 0, 0.5]], "relaxed_in": "r²SCAN", "before_relaxation": {"source": "a calculated one from the Alexandria database", "space_group": "P-62m", "cell": {"a": 7.244, "c": 3.437}, "sites": [["Hf", "3f", 0.3928, 0, 0], ["Pd", "1a", 0, 0, 0], ["Pd", "2d", "1/3", "2/3", 0.5], ["Ga", "3g", 0.7294, 0, 0.5]]}}, "notes_on_the_results": {"notes": ["The crystal lies 13 meV per atom above another structure of this formula, one built by analogy with a form of HfPdGe, in space group P2_1/m. That structure has a formation energy of −0.755 eV per atom and 16.8 Å³ per atom, and is listed with 18 atoms in its primitive cell. On its own mesh of k-points, that structure's gap is zero in r²SCAN.", "Another structure of this formula, a measured one (COD 8102958) in space group P-62c, lies 8 meV per atom below the crystal.", "The relaxed crystal is itself among the listed phases, one built by analogy with a form of HfNiGa.", "No lower state came from starting with parallel spins."]}, "run_times": {"relaxation_and_ground_state": ["The learned potential PET-MAD, first guess at the structure, which DFT may not use (9 atoms): 14 s on 4 vCPUs (Intel Xeon).", "r²SCAN single point, 5 runs (9 atoms): from 17 s (250 k-points, light settings) to 52 s (112 k-points, spin-polarised) on 4 vCPUs (Intel Xeon), summing to 2.9 min.", "r²SCAN relaxation (9 atoms, 275 k-points, 6 steps): 57 s on 4 vCPUs (Intel Xeon).", "r²SCAN single point with band energies (9 atoms, 396 k-points, bands at 140 k-points): 22 s on 16 vCPUs (Intel Xeon).", "r²SCAN single point with density of states (9 atoms, 144 k-points, 1,152-point k-mesh for the density of states): 41 s on 4 vCPUs (Intel Xeon).", "r²SCAN+SOC single point with density of states (9 atoms, 144 k-points, 1,152-point k-mesh for the density of states): 37 s on 16 vCPUs (Intel Xeon).", "Together these used 35 vCPU-minutes."]}}